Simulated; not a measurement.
{"formula": "LaCuMgSe3", "space_group": "P2_1/m", "property": "Seebeck coefficient against doping and temperature", "of": {"carriers": "electrons"}, "method": {"name": "Boltzmann equation at a constant relaxation time, on HSE06's bands with spin–orbit coupling, as our own script fitted them to its levels and r²SCAN's", "program": "The DFT code and BoltzTraP2 26.3.1", "known_error": "In our tests on 16 doped crystals with gaps under 1 eV in r²SCAN, it missed 66 measured coefficients by 20 μV/K in the median, and nine in ten by under 70. Our checks add no k-points between the lines that a note describes, so a value can occasionally be off by several times what they show, above all where many bands cross near an edge, as in a supercell."}, "notes": ["Each mass is that of one parabolic band with as many electrons and the same conductivity or Seebeck coefficient.", "The values without an axis are for grains of all orientations side by side. In so low a symmetry the axes are the conductivity's principal ones, which are found anew at each doping and temperature.", "While one sign of carrier conducts, the coefficient depends on how the relaxation time changes with energy, and not on its length. The second set of values has scattering in proportion to the density of states, which in doped crystals missed measurements by more, nearly always falling short, and sometimes had the wrong sign.", "Doping only moves the Fermi level in the static crystal's bands, which is crude at 10²¹ per cm³. Phonon drag and polarons are left out, and whether the crystal can be so doped or so heated isn't calculated.", "The remaining notes are on the crystal's structure and ground state.", "r²SCAN puts Cu's and Ag's filled d levels too high, so such a compound's gap is typically 0.6 to 1.1 eV too narrow, and can close."], "caution": "Some of these results are doubtful; see the notes after them.", "structure": {"cell": {"a": 8.068, "b": 4.011, "c": 8.76, "beta": 103.18}, "sites": [["La", "2e", 0.1872, 0.25, 0.2431], ["Cu", "2e", 0.0754, 0.25, 0.577], ["Mg", "2e", 0.6607, 0.25, 0.1537], ["Se", "2e", 0.1022, 0.25, 0.8629], ["Se", "2e", 0.5688, 0.25, 0.8414], ["Se", "2e", 0.7611, 0.25, 0.478]], "relaxed_in": "r²SCAN", "starting_structure": "a calculated one from the Alexandria database"}, "values": {"net_doping_per_cm3": [1e+18, 1e+19, 1e+20, 1e+21], "seebeck_coefficient_microvolt_per_K": {"300 K": [-416, -224, -73, null], "600 K": [-505, -309, -132, -52], "900 K": [-561, -364, -180, -72]}, "seebeck_coefficient_with_scattering_by_density_of_states_microvolt_per_K": {"300 K": [-374, -184, -45, null], "600 K": [-456, -260, -88, -3], "900 K": [-504, -307, -123, -13]}, "seebeck_coefficient_by_axis_microvolt_per_K": {"best conducting": {"300 K": [-415, -223, -72, null], "600 K": [-503, -307, -130, -66], "900 K": [-557, -360, -175, -92]}, "second": {"300 K": [-416, -224, -74, null], "600 K": [-507, -312, -138, -41], "900 K": [-570, -373, -192, -56]}, "third": {"300 K": [-420, -227, -74, null], "600 K": [-504, -307, -125, -26], "900 K": [-548, -350, -159, -39]}}, "conductivity_over_relaxation_time_1e18_per_ohm_m_s": {"300 K": [0.058, 0.58, 5.4, null], "600 K": [0.055, 0.55, 5.2, 36], "900 K": [0.052, 0.52, 4.9, 36]}, "conductivity_over_relaxation_time_by_axis_1e18_per_ohm_m_s": {"best conducting": {"300 K": [0.089, 0.88, 8.2, null], "600 K": [0.083, 0.83, 7.8, 53], "900 K": [0.077, 0.77, 7.2, 53]}, "second": {"300 K": [0.064, 0.64, 6.0, null], "600 K": [0.062, 0.61, 5.9, 49], "900 K": [0.059, 0.59, 5.7, 46]}, "third": {"300 K": [0.022, 0.22, 2.2, null], "600 K": [0.021, 0.21, 2.0, 7.4], "900 K": [0.019, 0.19, 1.8, 7.3]}}, "undoped_seebeck_coefficient_microvolt_per_K": {"900 K": -373}, "undoped_seebeck_coefficient_with_scattering_by_density_of_states_microvolt_per_K": {"900 K": -754}, "undoped_seebeck_coefficient_by_axis_microvolt_per_K": {"best conducting": {"900 K": 6}, "second": {"900 K": -797}, "third": {"900 K": -694}}, "undoped_conductivity_over_relaxation_time_1e18_per_ohm_m_s": {"900 K": 0.0006}, "undoped_conductivity_over_relaxation_time_by_axis_1e18_per_ohm_m_s": {"best conducting": {"900 K": 0.00093}, "second": {"900 K": 0.00069}, "third": {"900 K": 0.00018}}, "undoped_carriers_of_each_sign_per_cm3": {"900 K": 8200000000000000.0}, "fermi_level_above_the_conduction_band_bottom_eV": {"300 K": [-0.06, 0.01, 0.13, null], "600 K": [-0.18, -0.05, 0.12, 0.49], "900 K": [-0.32, -0.13, 0.08, 0.48]}, "conductivity_mass_in_electron_masses": {"300 K": [0.48, 0.48, 0.52, null], "600 K": [0.51, 0.51, 0.54, 0.78], "900 K": [0.54, 0.55, 0.57, 0.79]}, "seebeck_mass_in_electron_masses": {"300 K": [0.55, 0.55, 0.54, null], "600 K": [0.55, 0.55, 0.55, 0.88], "900 K": [0.56, 0.56, 0.58, 0.83]}, "highest_power_factor_over_relaxation_time_1e10_W_per_m_K2_s": {"300 K": 3.5, "600 K": 9.9, "900 K": 19}, "doping_at_that_power_factor_per_cm3": {"300 K": 3e+19, "600 K": 1e+21, "900 K": 1e+21}, "seebeck_coefficient_at_that_power_factor_microvolt_per_K": {"300 K": -138, "600 K": -52, "900 K": -74}, "with_a_coefficient_of_at_least_100_microvolt_per_K": {"highest_power_factor_over_relaxation_time_1e10_W_per_m_K2_s": {"600 K": 9.1, "900 K": 17}, "doping_at_that_power_factor_per_cm3": {"600 K": 9e+19, "900 K": 4e+20}, "seebeck_coefficient_at_that_power_factor_microvolt_per_K": {"600 K": -140, "900 K": -100}}, "gap_of_these_bands_eV": 1.49}, "ground_state": {"method": "r²SCAN", "program": "dft", "energy_above_hull_meV_per_atom": 12, "magnetic_order": "none"}, "notes_on_the_results": {"notes": ["The bands are r²SCAN's, corrected by a fit to HSE06's own levels at 38 k-points. Near the edges the fit misses a point that is left out of it by about 5 meV, on average.", "The bands have a gap of 1.49 eV, against a gap of 0.99 eV in r²SCAN with spin–orbit coupling. HSE06 places f bands only roughly, so these results would be unreliable if the narrow f bands of La lay near a band edge, which this calculation doesn't tell.", "Within 0.3 eV of their bottom, the conduction bands have minima at the zone-boundary point k = (0, 0, 0.5) (one valley). Here k is in the reciprocal axes of the conventional cell. Valleys with a barrier of under 15 meV between them count as one. Where two bands cross, the interpolation can make the crossing look like a valley.", "The sums count the calculated bands' states within 1.2 eV of the band edges, with BoltzTraP2's limit on the Fermi function's argument (fd._FD_XMAX) set to 60. For the second set, our script finds the mean squared velocity at each energy in bins of 0.005 meV, on up to eight randomly shifted k-meshes.", "BoltzTraP2 interpolated the bands from 396 k-points that symmetry leaves distinct, and misses further points near the edges by about 1 meV. The crystal's lattice planes lie up to 8.5 Å apart, so each k-point near a band edge was put on a line of 12 across the zone, at right angles to those planes. As a check, the sums were repeated with lines of half as many, and with a Fourier series that is smoother from one line to the next, each time with other random shifts. That changes the given tables of Seebeck coefficients and conductivities by 2% or less, with a coefficient's size taken as at least 86 μV/K and at most 500.", "The undoped values hang on the gap, and the coefficient above all on the assumption that electrons and holes have the same relaxation time. At 900 K they hold only for a perfect crystal, since a real one's defects can outnumber so few carriers. At 300 and 600 K so few carriers cross the gap that they aren't given.", "A null Seebeck coefficient at one doping is where the Fermi level would lie over 0.5 eV beyond the gap, which wasn't calculated.", "The highest power factor is sought among the dopings of 10¹⁷ to 10²¹ per cm³ that give the coefficient the carriers' own sign, and leave the Fermi level within 0.5 eV of the gap. At 600 K it is still rising at one of those limits. At 600 and 900 K its coefficient is under 100 μV/K in size, so the carriers' own conduction of heat would leave a poor thermoelectric."]}, "run_times": {"this_property": ["r²SCAN+SOC single point with band energies, 6 runs (12 atoms, 36 k-points): from 10 s (bands at 8 k-points) to 49 s (bands at 48 k-points) on 16 vCPUs, summing to 2.9 min.", "Gaussian-process model of a hybrid's correction to the bands, 3 runs: 1 to 2 s each on 4 vCPUs (AMD EPYC), summing to 5 s.", "HSE06+SOC single point with band energies, 3 runs (12 atoms, 18 k-points, light settings): from 77 s to 2.7 min (both of those: bands at 9 k-points) on 32 vCPUs (Intel Xeon), summing to 5.4 min.", "r²SCAN+SOC single point with band energies, 3 runs (12 atoms, 36 k-points, bands at 68 k-points): 46 to 58 s each on 16 vCPUs (Intel Xeon), summing to 2.6 min.", "BoltzTraP2, band interpolation and Boltzmann transport, 3 runs (12 atoms, 8 bands): from 9 s (286 irreducible k-points) to 12 s (396 irreducible k-points) on 4 vCPUs (AMD EPYC), summing to 32 s.", "BoltzTraP2, band interpolation and search for valleys (12 atoms, 8 bands, 198 irreducible k-points): 3 s on 4 vCPUs (AMD EPYC).", "Together these used 4.4 vCPU-hours."]}}